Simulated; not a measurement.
{"material": "amorphous Hf₇₁Si₂₉ oxynitride with 43% N", "family": "amorphous high-κ oxides", "design": {"base": "Hf", "second": "Si", "second_percent": 29, "third": null, "third_percent": 0, "fourth": null, "fourth_percent": 0, "nitrogen": 43}, "nominal_atomic_percent": {"Hf": 26.83, "N": 26.75, "O": 35.46, "Si": 10.96}, "method": "One cell of this glass, which learned potentials quenched from the melt and DFT then relaxed. One cell's values scatter about the glass's. Springs kept the hot anions from pairing. So fast a quench leaves more disorder than a real glass has, and the composition may really crystallise or unmix. VASP then calculated the cells in r²SCAN+rVV10 at one k-point, without spin. A cell counts as relaxed if no force is over 0.15 eV/Å. A learned potential proposes how the ions follow a strain or a field, and directions in which it slides are pinned. That can leave one cell's modulus a fifth too high. The moduli are Voigt's averages, an upper bound. Neighbours are counted within 1.32 times the cation's usual distance to its three nearest anions, and their means are over the cations. The mean bond length averages each kind of bond's median. The formation energy is from the elements' crystals and molecules, whose runs had their own cutoff and k-meshes, with no correction. The electrons' responses are plain r²SCAN's. The spectrum is of independent electrons on a finer mesh, with the empty bands raised by HSE06's shift. Tauc's line is fitted where α is 30,000 to 200,000 per cm, and no gap is given where it ends well below the cells' lowest transitions. The index is at 633 nm, from ε∞ in a finite field, with that spectrum's dispersion.", "check_against_measurements": {"summary": "Against measurements on dense films and bulk glasses of oxides and oxynitrides, this method's mean error, and its root-mean-square error in a change, were: density 1% low and 5% (45 cases); Young's modulus 18% low and 21% (29 cases); index 1% high and 3% (34 cases); dielectric constant κ 3% low and 37% (76 cases); Tauc gap 13% low and 23% (31 cases, and 1 with no value). Over amorphous materials of all sorts, they were 1% high and 2% for 50 bond lengths, and 1% high and 13% for 53 coordination numbers. No formation energy or thermal conductivity was compared.", "properties": {"density": {"bar": "met", "least_change_taken_as_resolved": "12%"}, "Young's modulus": {"bar": "missed, with an error in a change of 21% (23% among films), against a bar of 11% and 64% for predicting no change", "least_change_taken_as_resolved": "26%"}, "refractive index": {"bar": "missed, with an error in a change of 4.1% among films, against a bar of 3.5% and 19% for predicting no change", "least_change_taken_as_resolved": "7%"}, "dielectric constant κ": {"bar": "missed, with an error in a change of 37% (45% among films), against a bar of 15% and 90% for predicting no change", "least_change_taken_as_resolved": "57%"}, "Tauc gap": {"bar": "missed, with an error in a change of 23%, against a bar of 9% and 39% for predicting no change", "least_change_taken_as_resolved": "26%"}, "mean bond length": {"bar": "missed, with an error in a change of 2.7% among films, against a bar of 2% and 22% for predicting no change", "least_change_taken_as_resolved": "4%"}, "mean coordination number": {"bar": "missed, with an error in a change of 13% (15% among films), against a bar of 10% and 69% for predicting no change", "least_change_taken_as_resolved": "17%"}}}, "atoms_in_the_cell": {"Hf": 26, "N": 26, "O": 35, "Si": 11}, "density_g_per_cm3": 8.138, "youngs_modulus_gpa": 169.025, "mean_coordination": 5.459, "mean_bond_length_angstrom": 2.045, "formation_energy_ev_per_atom": -2.605, "bulk_modulus_gpa": 147.626, "shear_modulus_gpa": 64.554, "failures": [], "structure_from_the_learned_potential": {"cubic_cell_side_angstrom": 10.638, "positions_angstrom": {"Hf": [[0.633, 7.758, 2.334], [9.685, 0.463, 2.43], [9.238, 6.014, 10.205], [1.282, 3.409, 0.57], [2.845, 2.359, 8.764], [5.968, 8.638, 4.277], [3.341, 7.978, 10.305], [4.832, 6.461, 7.051], [4.462, 1.049, 6.417], [1.614, 0.106, 0.425], [7.131, 9.46, 7.218], [6.687, 0.664, 2.538], [7.528, 3.786, 1.944], [7.896, 6.489, 6.835], [2.679, 8.719, 6.481], [8.427, 6.529, 3.44], [4.914, 0.224, 9.442], [1.804, 5.922, 8.213], [1.226, 0.76, 5.59], [5.398, 4.193, 4.276], [0.124, 8.767, 8.34], [9.403, 9.328, 5.244], [4.604, 2.46, 1.068], [2.359, 3.798, 5.721], [7.054, 3.865, 9.073], [3.316, 9.445, 3.206]], "N": [[7.627, 8.1, 5.33], [1.046, 7.237, 6.792], [0.52, 1.842, 1.756], [3.398, 1.017, 10.492], [5.07, 8.928, 10.078], [1.568, 2.421, 4.393], [5.142, 10.184, 3.24], [5.679, 3.901, 0.242], [0.977, 1.878, 9.773], [4.819, 1.905, 8.183], [0.712, 5.03, 5.04], [5.304, 6.548, 0.279], [5.813, 2.634, 2.891], [6.325, 7.628, 8.005], [9.122, 4.564, 3.105], [8.248, 5.38, 8.475], [6.464, 5.43, 2.859], [7.809, 7.694, 10.292], [4.466, 7.407, 2.945], [10.221, 7.618, 4.209], [0.711, 9.764, 6.663], [8.238, 10.131, 1.046], [6.165, 1.064, 0.457], [2.177, 7.611, 4.311], [6.988, 7.929, 2.38], [9.434, 7.224, 1.586]], "O": [[8.337, 1.949, 2.279], [2.441, 1.827, 6.813], [8.145, 10.266, 3.714], [2.554, 0.53, 2.466], [10.116, 10.395, 9.36], [8.823, 5.498, 5.397], [8.983, 8.407, 7.346], [8.516, 0.374, 6.354], [5.924, 10.339, 5.906], [3.772, 10.136, 7.63], [2.918, 10.38, 5.087], [2.804, 3.092, 2.056], [5.22, 5.015, 8.648], [8.674, 1.724, 9.917], [1.752, 3.956, 7.843], [10.099, 1.894, 7.608], [4.35, 2.924, 5.458], [0.264, 9.653, 1.647], [3.581, 5.025, 4.021], [2.55, 8.777, 1.407], [3.17, 5.499, 6.587], [7.563, 2.708, 7.429], [1.802, 9.232, 9.633], [10.617, 0.013, 4.179], [6.167, 5.452, 5.914], [0.223, 6.927, 9.247], [4.542, 7.989, 5.682], [1.989, 6.204, 2.152], [8.213, 4.307, 0.148], [9.36, 2.859, 5.363], [7.117, 10.484, 8.968], [3.243, 3.691, 10.268], [3.059, 5.968, 9.96], [0.192, 4.838, 0.04], [3.291, 7.547, 8.135]], "Si": [[1.849, 1.987, 2.841], [3.088, 6.46, 3.353], [8.146, 8.38, 1.154], [7.643, 0.491, 10.413], [9.779, 4.335, 4.664], [5.755, 6.759, 1.983], [6.204, 7.689, 9.77], [8.764, 1.998, 6.644], [10.129, 1.364, 9.153], [4.548, 5.065, 10.196], [0.812, 6.775, 5.165]]}}, "structure_relaxed_by_dft": {"cubic_cell_side_angstrom": 10.622, "positions_angstrom": {"Hf": [[0.641, 7.738, 2.318], [9.671, 0.481, 2.445], [9.219, 6.005, 10.202], [1.294, 3.418, 0.58], [2.846, 2.354, 8.746], [5.965, 8.652, 4.272], [3.333, 7.942, 10.296], [4.832, 6.438, 7.033], [4.442, 1.04, 6.365], [1.602, 0.091, 0.413], [7.115, 9.431, 7.212], [6.68, 0.653, 2.54], [7.507, 3.774, 1.929], [7.906, 6.472, 6.828], [2.684, 8.701, 6.475], [8.412, 6.534, 3.436], [4.911, 0.222, 9.431], [1.796, 5.911, 8.208], [1.182, 0.784, 5.641], [5.4, 4.205, 4.271], [0.106, 8.733, 8.327], [9.408, 9.309, 5.245], [4.592, 2.44, 1.076], [2.379, 3.8, 5.705], [7.044, 3.849, 9.065], [3.291, 9.446, 3.215]], "N": [[7.616, 8.079, 5.329], [1.036, 7.224, 6.792], [0.518, 1.837, 1.748], [3.388, 1.002, 10.486], [5.049, 8.902, 10.045], [1.576, 2.413, 4.396], [5.111, 10.206, 3.238], [5.673, 3.896, 0.264], [0.988, 1.877, 9.758], [4.815, 1.888, 8.154], [0.72, 5.023, 5.026], [5.27, 6.543, 0.286], [5.817, 2.626, 2.898], [6.31, 7.605, 7.991], [9.092, 4.572, 3.096], [8.234, 5.361, 8.465], [6.454, 5.43, 2.837], [7.796, 7.688, 10.266], [4.467, 7.412, 2.964], [10.204, 7.607, 4.195], [0.67, 9.725, 6.629], [8.238, 10.127, 1.037], [6.168, 1.074, 0.443], [2.165, 7.594, 4.303], [6.976, 7.939, 2.368], [9.42, 7.233, 1.582]], "O": [[8.327, 1.952, 2.278], [2.454, 1.839, 6.801], [8.114, 10.224, 3.707], [2.54, 0.524, 2.454], [10.112, 10.38, 9.351], [8.839, 5.5, 5.392], [8.952, 8.397, 7.344], [8.484, 0.371, 6.341], [5.911, 10.307, 5.891], [3.746, 10.128, 7.616], [2.886, 10.369, 5.102], [2.802, 3.083, 2.063], [5.208, 5.008, 8.634], [8.667, 1.738, 9.864], [1.769, 3.954, 7.837], [10.12, 1.86, 7.555], [4.364, 2.929, 5.446], [0.268, 9.638, 1.683], [3.578, 5.021, 4.018], [2.553, 8.777, 1.397], [3.153, 5.506, 6.566], [7.566, 2.711, 7.411], [1.78, 9.185, 9.611], [10.563, 0.071, 4.21], [6.171, 5.435, 5.894], [0.208, 6.885, 9.227], [4.528, 7.987, 5.678], [2.021, 6.195, 2.127], [8.196, 4.306, 0.137], [9.342, 2.853, 5.338], [7.112, 10.455, 8.956], [3.273, 3.661, 10.267], [3.041, 5.933, 9.948], [0.186, 4.845, 0.097], [3.291, 7.514, 8.125]], "Si": [[1.837, 1.977, 2.844], [3.091, 6.461, 3.353], [8.135, 8.38, 1.143], [7.643, 0.496, 10.39], [9.78, 4.33, 4.643], [5.742, 6.769, 1.985], [6.193, 7.673, 9.749], [8.753, 1.986, 6.618], [10.134, 1.366, 9.124], [4.538, 5.039, 10.189], [0.807, 6.765, 5.162]]}}, "run_times": ["melt and quench on the learned potential PET-MAD-S 1.6 (with VASP's single points, to correct its pressure), 6 runs (98 to 103 atoms): 4,987 to 12,301 s each on 4 vCPUs (AMD EPYC).", "r²SCAN+rVV10 relaxation in VASP, 6 runs (98 to 103 atoms): 270 to 1,032 s each on 16 vCPUs (AMD EPYC, Intel Xeon).", "r²SCAN response to a field in VASP, 4 runs (98 to 103 atoms): 742 to 1,768 s each on 16 vCPUs (AMD EPYC, Intel Xeon).", "r²SCAN+rVV10 force constants in VASP, 4 runs (98 to 103 atoms): 630 to 829 s each on 16 vCPUs (AMD EPYC).", "r²SCAN+rVV10 elastic constants in VASP, 6 runs (98 to 103 atoms): 851 to 1,272 s each on 16 vCPUs (AMD EPYC, Intel Xeon).", "HSE06 levels in VASP, 4 runs (98 to 103 atoms): 139 to 228 s each on 16 vCPUs (AMD EPYC, Intel Xeon).", "r²SCAN optical spectrum in VASP, 4 runs (98 to 103 atoms): 401 to 884 s each on 16 vCPUs (AMD EPYC, Intel Xeon)."]}